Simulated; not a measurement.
{"formula": "Ni2AuSn4", "space_group": "R-3m", "property": "electron–phonon coupling and superconductivity", "method": {"name": "Harmonic phonons and their coupling to the electrons by linear response in PBEsol, with spin–orbit coupling, and then the isotropic Eliashberg equations, with an assumed μ* of 0.13, the conventional value (arXiv:cond-mat/9604124), which we take at the phonons' root mean square energy", "program": "dft", "known_error": "In our tests on 11 heavy superconductors it gave 0.4 to 3.4 times the measured transition temperatures, and typically 0.8 times."}, "notes": ["The mesh of phonons stands for a supercell 13 Å wide. The electrons' smearing of 0.4 eV, with which the phonons were calculated, can hide a weak charge-density wave. For the sums over the Fermi surface, the phonons and their coupling were interpolated onto a much denser mesh.", "With an eighth of the points on the mesh for the Fermi surface, λ comes out within 1%. The full mesh's density of states is within 3% of the converged one. The phonons' own mesh wasn't refined. At q = (0, 0, 1.5) and q = (0.5, 0, 0.5) in the reciprocal axes of the cell that is given, where a distortion would double the primitive cell, the phonons are merely interpolated, so an instability there could be missed.", "A transition temperature of zero means that none was found down to 0.1 K.", "It's in PBEsol since we don't run r²SCAN's linear response with spin–orbit coupling."], "caution": "Some of these results are doubtful; see the notes after them.", "values": {"electron_phonon_coupling_lambda": 0.3, "lambda_by_the_element_that_moves": {"Ni": 0.07, "Au": 0.06, "Sn": 0.18}, "three_lowest_branches_share_of_lambda_percent": 24, "most_strongly_coupled_share_of_the_zone_that_gives_half_of_lambda_percent": 39, "superconducting_temperature_K": 0.0, "superconducting_temperature_at_other_mu_star_K": {"0.10": 0, "0.16": 0}, "superconducting_temperature_anisotropic_K": 0.0, "sommerfeld_coefficient_with_phonon_enhancement_mJ_per_K2_per_mol_of_formula_units": 8.6, "states_of_both_spins_at_fermi_level_per_eV_per_atom": 0.4, "plasma_energy_eV": 5.7, "root_mean_square_fermi_speed_1e6_m_per_s": 0.78, "coupling_weighted_logarithmic_mean_phonon_energy_meV": 12, "coupling_weighted_root_mean_square_phonon_energy_meV": 15, "lambda_times_mean_square_phonon_energy_meV2": 68, "phonon_energy_below_which_half_of_lambda_lies_meV": 13, "highest_phonon_energy_meV": 26}, "structure": {"cell": {"a": 4.236, "c": 26.616}, "sites": [["Ni", "6c", 0, 0, 0.0997], ["Au", "3a", 0, 0, 0], ["Sn", "6c", 0, 0, 0.2004], ["Sn", "6c", 0, 0, 0.3894]], "relaxed_in": "r²SCAN", "starting_structure": "a calculated one from the Materials Project"}, "ground_state": {"method": "r²SCAN", "program": "dft", "energy_above_hull_meV_per_atom": 0, "magnetic_order": "none"}, "notes_on_the_results": {"notes": ["The values aren't for the structure given, but for the one to which it relaxes again in PBEsol without spin–orbit coupling, where its volume is 1.4% smaller."]}, "run_times": {"this_property": ["PBEsol single point, 2 runs (7 atoms): 3 s (81 k-points) and 8 s (722 k-points) on 4 vCPUs (AMD EPYC).", "PBEsol relaxation (7 atoms, 338 k-points, 5 steps): 9 s on 4 vCPUs (AMD EPYC).", "PBEsol+SOC DFPT electron–phonon coupling with its ground state, Boltzmann resistivity and Eliashberg equations (7 atoms, 432 k-points, 16-point q-mesh, 8,192-point fine k- and q-mesh): 41 min on 60 vCPUs (Intel Xeon).", "Together these used 41 vCPU-hours."]}}